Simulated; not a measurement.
{"formula": "ScZr5Al3", "space_group": "P6_3/mcm", "property": "Bader charges", "method": {"name": "r²SCAN, with Bader's analysis of the density", "program": "our DFT code", "known_error": "In our tests on over 100 crystals, our DFT code's and VASP's mean charges of an element differed by 0.01 e in the median, and by about 0.3 e at most, in perchlorates, where our DFT code's match a calculation with all the electrons."}, "notes": ["Sites are numbered by element in the order of the structure's list, and are given only where an element's atoms differ by 0.05 e or more.", "A Bader charge is not an oxidation state: in a salt it's usually smaller, and in an alloy it also counts how the atoms share the space.", "Our own script averages the atoms' charges, and gives any maximum of the density on a bond between two like atoms of a non-metal or metalloid to those atoms.", "Electrons between the atoms, as in an electride, count as an atom's unless the density has a maximum there.", "The remaining notes are on the crystal's structure and ground state.", "r²SCAN can give a metal moments that are too large, or that the real one lacks, and can choose the wrong order."], "structure": {"cell": {"a": 8.496, "c": 5.943}, "sites": [["Sc", "2b", 0, 0, 0], ["Zr", "4d", "1/3", "2/3", 0], ["Zr", "6g", 0.3313, 0, 0.25], ["Al", "6g", 0.6626, 0, 0.25]], "relaxed_in": "r²SCAN", "starting_structure": "a calculated one from the Alexandria database"}, "values": {"mean_charges_e": {"Sc": 1.16, "Zr": 0.62, "Al": -1.43}, "charges_of_unlike_sites_e": {"Zr1": 0.66, "Zr2": 0.6}, "mean_basin_volumes_Å3": {"Sc": 13.5, "Zr": 19.4, "Al": 25.1}}, "ground_state": {"method": "r²SCAN", "program": "our DFT code", "energy_above_hull_meV_per_atom": 18, "magnetic_order": "ferromagnetic"}, "run_times": {"this_property": ["Our DFT code, r²SCAN single point with Bader charges (18 atoms, 432 k-points, spin-polarised): 48 s on 16 vCPUs (AMD EPYC)."]}}